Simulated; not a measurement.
{"formula": "K2GeAs2", "space_group": "Ibam", "property": "point defect", "of": {"defect": "Ge on As's site"}, "method": {"name": "r²SCAN+rVV10 supercell at one k-point, searched from several starting structures in PBEsol, corrected for its size, and set against HSE06's band edges", "program": "VASP 6.6.1, with our DFT code for the band edges and the permittivity, our DFT code for the search for higher spins, and pydefect 0.10.1 for the correction"}, "notes": ["Charges from +1 to −1 were calculated, in a supercell of 50 atoms whose images lie 12.3 Å apart. There, at one mean-value k-point, away from Γ, VASP relaxed nine defect structures with PBEsol, and then, with r²SCAN+rVV10, the best at each charge that the defect held. A relaxation stops, often at its first step in the second functional, once it is predicted to gain under 4 meV more in the first or 8 meV in the second, and that gain is counted. One that runs out of steps may have up to 50 meV left. The size correction (after Kumagai and Oba) uses a static permittivity of 7.2 to 16.5 by axis.", "Only the nearest neighbours are listed, so longer bonds may be left out."], "caution": "The crystal's structure or ground state is in some doubt; see the notes after the results.", "structure": {"cell": {"a": 6.957, "b": 13.291, "c": 6.528}, "sites": [["K", "8j", 0.1662, 0.3575, 0], ["Ge", "4a", 0, 0, 0.25], ["As", "8j", 0.1736, 0.1039, 0]], "relaxed_in": "r²SCAN+rVV10", "starting_structure": "a measured one from the Crystallography Open Database"}, "values": {"host_band_gap_eV": 1.57, "stable_charges": [0, -1], "transition_levels": [{"charges": "0/-1", "above_valence_band_eV": 0.95, "below_conduction_band_eV": 0.63}], "formation_energy_with_fermi_level_at_valence_band_top_eV": {"+1": 0.74, "0": 0.66, "-1": 1.61}, "formation_energy_with_fermi_level_in_mid_gap_eV": 0.66, "growth_for_these_energies": {"favours_the_defect": "most", "chemical_potentials_from_elements_at_0_K_eV": {"Ge": 0.0, "As": -0.71}, "in_equilibrium_with": ["elemental Ge", "solid K₅GeAs₃ from OQMD"]}, "opposite_growth": {"chemical_potentials_from_elements_at_0_K_eV": {"Ge": -0.15, "As": -0.23}, "in_equilibrium_with": ["solid K₂As₃ (structure by analogy)"], "adds_to_formation_energy_eV": 0.62}, "unpaired_electrons": {"0": 1, "-1": 0}, "capture_of_a_carrier": {"charge_before": -1, "captures": "hole", "zero_phonon_line_eV": 0.95, "relaxation_energy_eV": 0.22, "mean_phonon_energy_meV": 23, "huang_rhys_factor": null, "classical_barrier_to_nonradiative_capture_eV": null, "emission_peak_if_radiative_eV": 0.73, "emission_width_at_300_K_eV": 0.26}}, "ground_state": {"method": "r²SCAN+rVV10", "program": "our DFT code", "energy_above_hull_meV_per_atom": 0, "magnetic_order": "none"}, "notes_on_the_results": {"notes": ["Aligned by the mean electrostatic potential, HSE06's valence-band top lies 0.23 eV below r²SCAN+rVV10's, and its conduction-band bottom 0.26 eV above r²SCAN+rVV10's, whose gap is 1.09 eV with the supercell's settings. Unless it is said below, a deep level stays put while those edges move, so its depth changes by that edge's shift.", "No positive state was found to be stable in the gap (though the crossing (+1/0) lies only 0.08 eV inside the valence band).", "At a charge of −1, it has 2 Ge at 2.47 Å and 5 K at 3.31 to 3.54 Å, where As had 2 Ge at 2.46 Å and 5 K at 3.37 to 3.49 Å. At a charge of 0, with one unpaired electron and 56% of the atoms' spin on one Ge, it has 2 Ge at 2.49 Å and 5 K at 3.41 to 3.50 Å, where As had 2 Ge at 2.46 Å and 5 K at 3.37 to 3.49 Å.", "Where a closed shell's last filled and first empty orbitals lay close in energy and were at least partly localised, our DFT code relaxed it in r²SCAN+rVV10 both without spin and as a triplet. For the charge of +1, where they lay 0.21 eV apart, the triplet puts a hole into the valence band, and so isn't counted as a state of the defect; its total energy is 0.02 eV lower than the closed shell's. With the true, wider gap the defect might hold such a triplet, so the spin at +1 is unsure in r²SCAN+rVV10. No state with opposed spins and no net moment was sought.", "At a charge of −1 the defect can capture a hole from the valence-band top, which frees 0.95 eV. The atoms then move, by 2.0 amu^½ Å in mass-weighted distance, and give 0.22 eV to phonons, so the emission peaks at 0.73 eV. Of that relaxation, 0.11 eV is the correction for the cell's size, mostly for the ions' polarisation beyond it. The motion and its forces are only those within the cell. By the forces that set off that motion, the phonons' mean energy is 23 meV. That makes the band 0.17 eV wide at half its height in the cold, and 0.26 eV at 300 K. The classical barrier to capture and the Huang–Rhys factor are too sensitive to the small forces that were left on the initial structure to be given. Any error in HSE06's gap passes into these energies. Stiff modes rule the phonons' mean energy, so a Huang–Rhys factor made from it would be a lower bound. In our tests in GaN, this method's emission peaks were 0.15 to 0.9 eV too low.", "The remaining notes are on the crystal's structure and ground state.", "At its size, the gap in r²SCAN+rVV10 is typically 20 to 40% too narrow, by our tests, and can be under half the real one."], "on_the_method": {"known_error": "This sort of defect wasn't checked systematically, but donors' levels deeper than 0.1 eV were 0.4 eV from measured ones on average, and anion vacancies' 0.6 eV; formation energies were 0.5 eV off for Schottky and Frenkel pairs, nearly all in halides, and a like calculation of neutral oxygen vacancies was 0.8 eV off."}}, "run_times": {"this_property": ["Our DFT code, r²SCAN single point, 2 runs (10 atoms): 6 s (32 k-points) and 16 s (128 k-points) on 4 vCPUs (AMD EPYC).", "Our DFT code, r²SCAN single point with band energies, 3 runs (10 atoms, 32 k-points): from 12 s (bands at 17 k-points) to 22 s (bands at 61 k-points) on 4 vCPUs (AMD EPYC), summing to 46 s.", "Our DFT code, HSE06 single point with band energies (10 atoms, 48 k-points, bands at 2 k-points): 22 min on 16 vCPUs (Intel Xeon).", "Our DFT code, r²SCAN single point with band energies (10 atoms, 75 k-points, bands at 4 k-points): 14 s on 4 vCPUs (Intel Xeon).", "Our DFT code, r²SCAN DFPT Γ-point phonons, permittivity and Born charges with their ground state (10 atoms, 75 k-points, further k-points of its own for the field's response): 53 s on 16 vCPUs (Intel Xeon).", "pydefect, finite-size charge corrections, 10 runs: 2 to 3 s each on 4 vCPUs, summing to 22 s.", "Our DFT code, r²SCAN+rVV10 relaxation of a supercell's atoms, to compare its spins, 2 runs (50 atoms, 1 k-point): 51 s (2 steps) and 3.5 min (spin-polarised, 3 steps) on 4 vCPUs (Intel Xeon).", "Its runs, timed or not, include those on the perfect crystal, and any on an element, but not those behind its hull of competing phases."]}}